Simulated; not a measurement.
{"formula": "Ni2Si", "space_group": "Pnma", "property": "relaxed structure and ground state", "method": {"name": "vdW-DF3-opt2", "program": "VASP 6.6.1", "in_general": "The crystal is relaxed with density functional theory in VASP, a plane-wave PAW code, using vdW-DF3-opt2, a nonlocal van der Waals functional, with spin. DFT starts from a learned potential's guess (PET-MAD or PET-OMat) where that lies near the starting structure, and from the starting structure too where the guess goes far. A few collinear magnetic orders are tried wherever a moment survives, and the relaxation keeps the starting symmetry unless such an order lowers it. All this is at 0 K, for perfectly ordered crystals, without zero-point energy, spin–orbit coupling or a Hubbard U. VASP gives the energies, forces and stresses, and our own optimiser moves the atoms and the cell, with the stress corrected for the finite cutoff."}, "structure": {"cell": {"a": 4.998, "b": 3.716, "c": 7.029}, "sites": [["Ni", "4c", 0.0404, 0.25, 0.2043], ["Ni", "4c", 0.1695, 0.25, 0.5607], ["Si", "4c", 0.2129, 0.25, 0.8862]], "relaxed_in": "vdW-DF3-opt2", "starting_structure": "a measured one from the Crystallography Open Database", "before_relaxation": {"space_group": "Pnma", "cell": {"a": 4.99, "b": 3.72, "c": 7.06}, "sites": [["Ni", "4c", 0.042, 0.25, 0.203], ["Ni", "4c", 0.175, 0.25, 0.563], ["Si", "4c", 0.237, 0.25, 0.886]]}}, "values": {"volume_Å3_per_atom": 10.88, "density_g_per_cm3": 7.4, "formation_energy_eV_per_atom": -0.546, "band_gap_eV": 0.0, "magnetic_order": "none"}, "measured": ["Measured at an unlisted temperature: a = 4.990 Å, b = 3.720 Å and c = 7.060 Å (Toman, Acta Crystallographica 5, 329, 1952; COD 2310985). The relaxed volume is 0.4% smaller. In the measured cell, the relaxed fractional coordinates put every atom within 0.12 Å of its measured place."], "notes_on_the_results": {"notes": ["Relaxed Ni₂Si: space group Pnma, 12 atoms in the primitive cell, 10.88 Å³ per atom, 7.40 g/cm³", "Neighbours: Ni1 has 5 Si (2 at 2.34, 1 at 2.40 and 2 at 2.57 Å) and 8 Ni at 2.56 to 2.70 Å. Ni2 has 5 Si (3 at 2.30, 1 at 2.31 and 1 at 2.74 Å) and 8 Ni at 2.56 to 2.70 Å. Si has 10 Ni at 2.30 to 2.74 Å. The shortest Si–Si distance is 3.15 Å.", "Formation energy: −0.546 eV per atom, from ferromagnetic fcc Ni (space group Fm-3m) and Si (space group Fd-3m).", "Magnetism: no moments. No lower state came from starting with parallel spins.", "Band gap (vdW-DF3-opt2): none, so it is a metal. The density of states at the Fermi level, averaged over about 0.1 eV, is 0.49 per eV per atom."]}, "run_times": {"this_calculation": ["VASP, vdW-DF3-opt2 single point, 5 runs (12 atoms): from 75 s (36 k-points, spin-polarised, light settings) to 2.8 min (360 k-points) on 16 vCPUs, summing to 11 min.", "The learned potential PET-OMat, finite-difference Hessian to precondition DFT's relaxation, 2 runs (12 atoms): 10 to 14 s each on 4 vCPUs (AMD EPYC).", "VASP, vdW-DF3-opt2 relaxation, 2 runs (12 atoms): 6.8 min (144 k-points, 4 steps) and 7.3 min (360 k-points, 3 steps) on 16 vCPUs (AMD EPYC).", "VASP, vdW-DF3-opt2 single point with band energies (12 atoms, 336 k-points, bands at 180 k-points): 6.3 min on 16 vCPUs (AMD EPYC).", "Together these used 8.3 vCPU-hours."]}}